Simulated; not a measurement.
{"formula": "CaNiO3", "space_group": "R-3c", "property": "electric field gradients and quadrupole couplings", "method": {"name": "r²SCAN+U (U = 2.4 eV on Ni)", "program": "our DFT code", "known_error": "In our tests on 74 crystals, none a known magnet or with a U, 83 quadrupole couplings lay typically 10% from the measured ones, but small ones can be far off, and in four salts with nearly degenerate d orbitals Fe's Mössbauer splittings were mostly 1.6 to 3 times too large."}, "notes": ["The gradients are for atoms at rest. Vzz is the tensor's principal value of largest size. A coupling is the size of eQVzz/h, for the isotope's tabulated quadrupole moment Q (Stone, IAEA, INDC(NDS)-0833, 2021).", "The gradient at Ni is less sure than the known error says. In our repeats of gradients over 0.3 × 10²¹ V/m² that passed our other checks, our DFT code's and VASP's sizes differed by over a quarter at 17 of 48 sites of Ni and 12 of 44 of Ir, against 4% of all others.", "The gradients are those of the magnetic state, whose order, uneven filling of the orbitals or slight distortion can give a site a gradient or an asymmetry that the structure's symmetry forbids. Where it makes a site's atoms differ, the largest is given. An NQR line leaves out the hyperfine field of that order, which would split it.", "The remaining notes are on the crystal's structure and ground state.", "r²SCAN+U can choose the wrong magnetic order, or give one to a crystal that really has none."], "caution": "Some of these results are doubtful; see the notes after them.", "structure": {"cell": {"a": 5.363, "c": 12.406}, "sites": [["Ca", "6a", 0, 0, 0.25], ["Ni", "6b", 0, 0, 0], ["O", "18e", 0.4284, 0, 0.25]], "relaxed_in": "r²SCAN+U (U = 2.4 eV on Ni)", "starting_structure": "a calculated one from the Alexandria database"}, "values": {"sites": {"Ca": {"Vzz_1e21_V_per_m2": 2.24, "asymmetry": 0.0, "isotope": "43Ca", "quadrupole_coupling_size_MHz": 2.21, "highest_NQR_line_MHz": 0.474}, "Ni": {"Vzz_1e21_V_per_m2": -0.94, "asymmetry": 0.0, "isotope": "61Ni", "quadrupole_coupling_size_MHz": 3.68, "highest_NQR_line_MHz": 1.84}, "O": {"Vzz_1e21_V_per_m2": 15.6, "asymmetry": 0.24, "Vzz_axis": "at 12° to its shortest bond (to Ni)", "isotope": "17O", "quadrupole_coupling_size_MHz": 9.68, "highest_NQR_line_MHz": 2.87}}}, "ground_state": {"method": "r²SCAN+U", "program": "our DFT code", "energy_above_hull_meV_per_atom": 118, "magnetic_order": "ferrimagnetic"}, "notes_on_the_results": {"notes": ["By Löwdin's projections, O's p orbital along the axis of Vzz holds 1.41 electrons, and the two across it 1.76 each on average. These counts move charge from anions to cations, so they compare only between sites with like neighbours, and to about 0.03 electron. In our tests such counts followed large changes of a gradient, but not always those of about 10%.", "At Ca and Ni, a coarser mesh of k-points may change the gradient by up to a quarter, or by 0.04 × 10²¹ V/m² where it is small.", "The remaining notes are on the crystal's structure and ground state.", "Another structure of this formula, one from our own calculations in space group P6_322, lies 107 meV per atom below the crystal.", "The electrons with a U may settle in several states, and this is the lowest that a search found in this cell.", "The crystal comes out as a metal with its U, which suits insulators: a U favours moments, and an order of charges or orbitals that would open a gap can be missed."]}, "run_times": {"this_property": ["Our DFT code, r²SCAN+U single point with electric field gradients, 2 runs (10 atoms, spin-polarised): 98 s (2,000 k-points) and 1.9 min (16×16×16 k-mesh) on 16 vCPUs.", "Our DFT code, r²SCAN+U single point (10 atoms, 1,024 k-points, spin-polarised): 34 s on 16 vCPUs (Intel Xeon).", "Together these used 66 vCPU-minutes."]}}